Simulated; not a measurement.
{"formula": "NiP2O7", "space_group": "P-1", "property": "relaxed structure and formation energy", "method": {"name": "r²SCAN+U (U = 2.4 eV on Ni)", "program": "dft", "known_error": "On oxides and halides with a U in our tests, it missed measured formation enthalpies by 0.03 eV per atom and volumes by 1% on average. Its competing phases and elements may have used any of our builds. Put on one zero, their energies agreed within 0.13 meV per atom in nine of ten, but about one magnetic run in fifty ended in another state."}, "notes": ["The hull is built from a list of measured and predicted phases of these elements, in the same method. Most of those were relaxed by a learned potential and then loosely by DFT, which in a few left the potential's cell as it was.", "The energies of the metals with a U, and of O₂, F₂ and Cl₂, each have a shift that is fitted to measured formation enthalpies.", "A label such as Ni1 counts that element's sites, in the structure's order.", "The formation energy is relative to Ni's fitted energy, black P (measured enthalpies usually start from red P or else from white P, which lies higher) and O₂'s fitted energy.", "In a compound of low-spin Fe, Co or Ni without moments, the gap in r²SCAN+U can be too wide as well as too narrow."], "caution": "Some of these results are doubtful; see the notes after them.", "structure": {"cell": {"a": 4.6, "b": 6.652, "c": 7.599, "alpha": 91.2, "beta": 92.84, "gamma": 105.18}, "sites": [["Ni", "1a", 0, 0, 0], ["Ni", "1h", 0.5, 0.5, 0.5], ["P", "2i", 0.0246, 0.6388, 0.2623], ["P", "2i", 0.3908, 0.7565, 0.8115], ["O", "2i", 0.1414, 0.329, 0.5755], ["O", "2i", 0.143, 0.8339, 0.1584], ["O", "2i", 0.197, 0.532, 0.8659], ["O", "2i", 0.1949, 0.9094, 0.8152], ["O", "2i", 0.3036, 0.5589, 0.2987], ["O", "2i", 0.3443, 0.2116, 0.0535], ["O", "2i", 0.4555, 0.74, 0.6163]], "relaxed_in": "r²SCAN+U (U = 2.4 eV on Ni)", "before_relaxation": {"source": "a calculated one from the Open Quantum Materials Database", "space_group": "P-1", "cell": {"a": 4.669, "b": 6.672, "c": 7.716, "alpha": 90.66, "beta": 92.81, "gamma": 106.47}, "sites": [["Ni", "1a", 0, 0, 0], ["Ni", "1h", 0.5, 0.5, 0.5], ["P", "2i", 0.0372, 0.643, 0.2663], ["P", "2i", 0.3947, 0.7565, 0.8108], ["O", "2i", 0.1226, 0.3221, 0.5739], ["O", "2i", 0.1578, 0.8382, 0.1619], ["O", "2i", 0.1881, 0.5295, 0.8599], ["O", "2i", 0.2147, 0.9147, 0.8155], ["O", "2i", 0.3082, 0.5589, 0.2966], ["O", "2i", 0.3504, 0.223, 0.0525], ["O", "2i", 0.4693, 0.7544, 0.6201]]}}, "values": {"formation_energy_eV_per_atom": -1.818, "energy_above_hull_meV_per_atom": 178, "band_gap_eV": 0.88, "gap_is_direct": false, "least_direct_gap_eV": 0.93, "density_g_per_cm3": 3.45, "volume_Å3_per_atom": 11.2, "magnetic_order": "none", "kind_of_order_is_decided_in_this_method": false, "dimensions_of_bonding": 3, "is_polar": false, "nearest_neighbours_Å": {"P–O": 1.52, "Ni–O": 1.84}, "neighbours": {"Ni1 and Ni2": "6 O at 1.84 to 1.87 Å [NiO₆ octahedron, angles 86 to 94°]", "P1 and P2": "4 O at 1.52 to 1.60 Å", "O1, O2, O4, O5, O6 and O7": "1 P at 1.52 to 1.53 Å and 1 Ni at 1.84 to 1.87 Å (P–O–Ni 125 to 139°)", "O3": "2 P at 1.59 and 1.60 Å (126° apart)"}, "lowest_mixture_of_other_formulas": [{"formula": "NiP2O6", "space_group": "C2/c", "share_of_atoms": 0.9, "formation_energy_eV_per_atom": -2.218, "structure_is_from": "our own calculations"}, {"formula": "O2", "share_of_atoms": 0.1}], "energy_above_that_mixture_meV_per_atom": 178}, "notes_on_the_results": {"notes": ["DFT reaches this structure both by itself and after a learned potential has taken the relaxation's first steps. No distortion of lower symmetry was looked for, except any that an order of spins or orbitals brings, so the crystal may be unstable against one.", "Through its 6 O, each Ni shares corners with 6 P. Through its 4 O, each P shares corners with 3 Ni and 1 P (P–O–P 126°).", "Another structure of this formula, one from the Materials Project in space group P2_1, lies 15 meV per atom above the crystal.", "A rougher run with a net moment of 2 μB held in the primitive cell lay 101 meV per atom lower, so a state with moments probably lies lower. In the run that had moments, the largest on an atom was 1.58 μB.", "This is the lowest state found from 22 collinear starts. With the two compared states relaxed and with the full k-points, this state lies 273 meV per Ni below parallel spins.", "Occupations of the d shells' natural orbitals, out of 1 for each spin, with U = 2.4 eV on Ni: Ni1, 1.00 × 3, 0.52, 0.49 in both spins; Ni2, 1.00 × 3, 0.51, 0.50 in both spins.", "The band gap is indirect, from the zone-boundary point k = (0, 0.5, −0.5) to Γ. The least direct gap lies at Γ. Here k is in the reciprocal axes of the conventional cell."]}, "run_times": {"relaxation_and_ground_state": ["The learned potential PET-OMat, first guess at the structure, which DFT may not use (20 atoms): 12 s on 4 vCPUs (AMD EPYC).", "r²SCAN+U single point, 47 runs: from 8 s (20 atoms, 48 k-points, spin-polarised, light settings) to 85 s (40 atoms, 48 k-points, spin-polarised, light settings) on 16 vCPUs (Intel Xeon), summing to 20 min.", "r²SCAN+U single point, 2 runs (20 atoms, light settings): 10 s (48 k-points) and 10 s (60 k-points) on 4 vCPUs (Intel Xeon).", "r²SCAN+U search for the lowest filling of the orbitals, 3 runs (20 atoms, 12 k-points, spin-polarised, light settings): 80 s to 2.9 min each on 4 vCPUs (Intel Xeon), summing to 5.6 min.", "r²SCAN+U relaxation, 6 runs (20 atoms): from 10 s (96 k-points, 2 steps) to 62 s (72 k-points, spin-polarised, 8 steps) on 16 vCPUs, summing to 3.0 min.", "r²SCAN+U single point with band energies, 2 runs (20 atoms, 180 k-points): 39 s (bands at 315 k-points) and 49 s (bands at 29 k-points) on 16 vCPUs (Intel Xeon).", "Together these used 6.9 vCPU-hours."]}}